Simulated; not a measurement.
{"property": "formation energy and charge levels of a defect in a 2D semiconductor or insulator", "host": "monolayer ZrSe₂ (1T)", "formula": "ZrSe2", "defect": "an interstitial of Cu inside the layer", "symbol": "Cu_i", "series": ["Interstitials in monolayer ZrSe₂, with what is put in changing", "Monolayers with Cu as an interstitial, with the host changing"], "method": "Plane-wave PAW DFT, on a free-standing monolayer that repeats only in its plane, with no symmetry and no vibrations. r²SCAN+rVV10 made 7 rough relaxations in a cell of 36 sites at one k-point, from different sites, and from the lowest neutral shapes among 120 relaxations in a learned potential. The search had no starts from the learned potential PET-MAD. In 3,051 other cases its starts gave a neutral form over 0.1 eV (4% of a typical gap) below the other first starts' in 1.0%, and such a form of another defect in 2.4%. That test covered only neutral states.", "no_result": "No interstitial was found, since from every start the neutral atom came out of the layer or displaced another. In the lowest of their ends: One Cu lies 0.25 Å beyond the sheet's outer plane of atoms, in line with a site of Se on the sheet's far side along the normal, with 3 Se at 2.31 Å and 3 Zr at 2.87 (×2) and 2.89 Å.", "run_times": ["r²SCAN+rVV10 single point (36 atoms): 15 s on 4 vCPUs (AMD EPYC).", "r²SCAN+rVV10 rough relaxations of the search, up to eight in turn, in the DFT code, 2 runs (37 atoms): 172 to 963 s each on 4 vCPUs (AMD EPYC 9755).", "relaxations with a learned potential, and not DFT (37 atoms): 2 s on one shared H100."]}